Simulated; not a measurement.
{"formula": "EuMgSi", "space_group": "Pnma", "property": "Mössbauer parameters", "of": {"nucleus": "151Eu"}, "method": {"name": "r²SCAN", "program": "dft", "known_error": "In our tests its isomer shifts missed 26 measured ones by 1.3 mm/s on average, of a range of 14."}, "notes": ["The parameters are for atoms at rest. Velocities are for the γ ray of 21.54 keV. The coupling is eQVzz, for the ground level's tabulated quadrupole moment Q of +903 mb (Stone, IAEA, INDC(NDS)-0833, 2021).", "The isomer shift is against EuF₃, from the density at the nucleus by a straight line that is fitted to the measured shifts of 26 sites. It spreads the shifts of Eu(II) about half as widely again as they are measured. For Eu(III) it has held only in oxides and a fluoride. Beside Cl and Br, r²SCAN left that ion partly divalent, and its shift 4 mm/s too low. We haven't compared this nucleus's calculated couplings with measured ones.", "Spin–orbit coupling is left out, which can move the gradients at and beside Eu. In our tests it moved some heavy elements' by next to nothing, and Bi's in Bi₂Se₃ by over half.", "The gradients are those of the magnetic state, whose order, uneven filling of the orbitals or slight distortion can give a site a gradient or an asymmetry that the structure's symmetry forbids.", "In a metal, Eu that is really trivalent or of intermediate valence can come out too nearly divalent, with a shift that is several mm/s too low.", "The remaining notes are on the crystal's structure and ground state.", "r²SCAN puts Eu's filled 4f levels too high, which narrows the gap of a compound of divalent Eu or closes it, and its volume can be 5% too small.", "r²SCAN can choose the wrong magnetic order in a metal."], "values": {"sites": {"Eu": {"isomer_shift_mm_per_s": -8.1, "quadrupole_coupling_mm_per_s": 9.06, "Vzz_1e21_V_per_m2": 7.21, "asymmetry": 0.28, "Vzz_axis": "at 18° to its shortest bond (to Si)"}}}, "structure": {"cell": {"a": 7.571, "b": 4.487, "c": 8.391}, "sites": [["Eu", "4c", 0.017, 0.25, 0.1834], ["Mg", "4c", 0.1459, 0.25, 0.5646], ["Si", "4c", 0.2761, 0.25, 0.8887]], "relaxed_in": "r²SCAN", "starting_structure": "a calculated one from the Materials Project"}, "ground_state": {"method": "r²SCAN", "program": "dft", "energy_above_hull_meV_per_atom": 0, "magnetic_order": "ferromagnetic"}, "notes_on_the_results": {"notes": ["No hyperfine field is given, since in our tests at Eu and Gd its contact part was 3 to 8 times the whole measured field."]}, "run_times": {"this_property": ["r²SCAN single point with electric field gradients, 2 runs (12 atoms, spin-polarised): 40 s (320 k-points) and 82 s (660 k-points) on 16 vCPUs (AMD EPYC)."]}}